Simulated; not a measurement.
{"material": "amorphous SiO₂/largely crystalline HfO₂ with an oxide layer of 75% Ba and 25% Tb", "family": "dipole layers between amorphous silica and largely crystalline hafnia", "design": {"dopant": "Tb", "codopant": "Ba", "share": 75}, "added_cations_1e14_per_cm2": {"Ba": 5.44, "Tb": 1.81}, "method": "Learned potentials made this structure. NEP89 quenched the two films, and PET-MAD relaxed them, and then, with every mass set to 25 u, melted the middle of the stack at 5000 K, held it at 3200 K for 4.5 ps, cooled it to 1400 K in 9 ps and then to 100 K, and relaxed it. r²SCAN in our DFT code at 500 eV (PAW, Γ point, dipole correction) then relaxed it for up to 12 steps, towards 0.12 eV/Å. Atoms tagged 0 stayed where the potentials put them, and those tagged 2 moved as one body. The undoped stacks' and crystalline oxides' values were calculated beforehand in our DFT code, with the same PAW files. A threshold shift is the vacuum step of a blank, which is the same stack with a layer of HfO₂, less this stack's. The learned potential is poor for open 4f shells, so it melted Y in place of Tb, and only the DFT relaxation tells the two apart. There Tb is trivalent, with its 4f electrons held in the core, so their levels are left out of the gap.", "check_against_measurements": "This method missed its check: for six elements, differences between mean shifts were 0.32 V off, where 0.25 was allowed and predicting no change gives 0.44. That supports a large change's direction, and not its size. The other quantities are unchecked. No measured shift was compared for Ba. No measured shift was compared for Tb.", "limits": "There is no silicon channel, gate metal or fixed charge, and the layer was put at the interface by hand. The potentials have no explicit long-range electrostatics. PET-MAD's energies favour large dipoles more than r²SCAN's do, so it probably exaggerates differences between layers. The slab's free faces can set its gap. The melt's height is fixed by an assumed volume for each oxide, which the added thickness mostly repeats.", "note": "This is one small glass. Its step scatters from glass to glass by 0.6 to 1.2 V, depending on the layer, so only the mean of many is a prediction. A state's shares are as our DFT code divides it among the atoms, and another division would give other shares.", "caution": "Some of these results are doubtful; see the notes after them.", "zero_of_the_shifts": "The blank only adds HfO₂ to HfO₂, which should shift nothing, yet its vacuum step lies 0.26 ± 0.05 V from that of the stack with no layer, for an unknown cause. So the zero of these shifts is unsure by about that much, and those from the blank were mostly more negative than the measured ones.", "threshold_shift_of_all_cells_V": {"mean": -1.059, "standard_error": 0.084, "cells": 127, "mean_from_the_stack_with_no_layer": -0.798}, "r2SCAN": {"vacuum_step_hafnia_less_silica_eV": -1.292, "slab_gap_eV": 3.999, "highest_filled_state_shares": {"Si": 0.02, "O": 0.94, "Hf": 0.01, "Ba": 0.03, "Tb": 0.0}, "lowest_empty_state_shares": {"Si": 0.0, "O": 0.44, "Hf": 0.22, "Ba": 0.02, "Tb": 0.32}, "threshold_shift_V": -0.251, "largest_force_left_eV_per_angstrom": 0.337, "dopants": {"Ba": {"effective_coordination_number": 5.43, "oxygen_bond_angstrom": 2.714, "share_of_its_oxygens_on_Si": 0.65, "share_of_its_oxygens_on_Hf": 0.48}, "Tb": {"effective_coordination_number": 4.83, "oxygen_bond_angstrom": 2.225, "share_of_its_oxygens_on_Si": 0.0, "share_of_its_oxygens_on_Hf": 1.0}}, "Si_O_Si_bridges": 42, "oxygens_on_one_Si": 12, "O_O_bonds": 0}, "structure_from_the_learned_potentials": {"cell_angstrom": [10.5, 10.5, 30.0], "elements": "Si O Si Si Si O O O O Si O O Si O O O O O Si O O Si O O Si Si O Si O Si O O O O Si O O Si O Si O O O Si Si O Si Si Si O Si O O O Si O O O O O O O O Si O O O O O Si O O Hf O Hf O O O O O O Hf O O O Hf Hf O Hf O O Hf Hf Hf O O Hf O Hf O O Hf Hf Hf O Hf O O O Hf O O Hf Hf Hf O O O O O O Hf O O Hf O O O O O O O O O O Hf O O Hf Hf O O O O O Ba O Tb Ba O O Ba O Tb O Ba Ba O Ba O O", "tags": "00001001110001000001110011011001110110111000011011000011100110111100100022121212221221212222211121112112212222112212212112211122222111111211111111111111111111111", "positions_angstrom": [[8.664, 9.329, 6.436], [10.185, 8.838, 6.375], [7.684, 6.596, 6.289], [7.259, 2.282, 8.715], [8.647, 8.848, 11.251], [2.057, 10.131, 6.357], [5.978, 1.662, 7.921], [4.64, 7.097, 12.502], [4.446, 9.763, 10.29], [2.834, 2.361, 9.299], [9.453, 3.037, 5.442], [3.985, 9.291, 7.832], [4.941, 5.082, 6.462], [9.86, 2.697, 14.277], [10.035, 4.465, 7.691], [1.264, 8.725, 8.421], [8.048, 9.364, 7.956], [1.68, 3.224, 8.489], [7.469, 8.053, 8.756], [3.366, 0.136, 12.769], [2.669, 5.601, 11.508], [1.737, 0.085, 17.163], [6.226, 5.941, 5.946], [8.746, 0.332, 5.826], [5.285, 4.377, 9.382], [4.081, 6.4, 11.194], [8.416, 2.32, 7.6], [7.348, 1.102, 11.462], [4.128, 3.277, 9.5], [5.539, 1.998, 6.376], [4.389, 0.881, 6.105], [0.846, 7.321, 10.56], [9.953, 9.442, 10.483], [7.763, 1.347, 9.906], [3.386, 0.126, 7.147], [7.269, 3.724, 13.907], [0.52, 4.832, 10.172], [2.026, 5.938, 6.31], [7.684, 10.012, 11.746], [3.283, 0.061, 11.168], [6.768, 3.733, 9.271], [6.88, 1.986, 5.453], [7.811, 8.13, 5.688], [4.512, 8.522, 9.134], [0.859, 4.606, 8.606], [8.487, 1.845, 12.369], [8.314, 2.491, 13.891], [1.22, 8.806, 6.799], [1.102, 5.901, 11.239], [5.21, 5.293, 10.722], [9.922, 4.499, 6.062], [8.8, 5.603, 5.667], [1.813, 5.718, 7.911], [5.887, 7.891, 8.615], [10.114, 7.224, 13.427], [0.281, 5.911, 12.64], [2.718, 1.615, 10.764], [4.932, 5.23, 8.066], [3.539, 5.602, 5.844], [1.923, 9.687, 10.842], [2.568, 1.453, 17.193], [0.9, 5.006, 5.546], [3.722, 7.321, 9.878], [0.898, 8.811, 9.994], [7.868, 7.851, 10.269], [0.624, 8.406, 13.733], [4.967, 3.49, 6.152], [1.839, 7.519, 6.057], [9.319, 6.636, 14.686], [8.409, 1.913, 6.029], [7.998, 6.759, 7.904], [3.024, 1.074, 8.39], [6.297, 5.223, 23.032], [7.408, 3.474, 22.741], [4.169, 2.723, 17.539], [10.13, 10.471, 22.544], [0.771, 4.996, 20.738], [7.739, 1.724, 24.555], [4.656, 7.455, 16.196], [4.93, 1.721, 24.507], [10.129, 3.466, 22.54], [3.632, 10.471, 24.13], [1.606, 6.546, 17.992], [2.16, 10.47, 22.738], [7.41, 10.476, 22.742], [1.624, 8.347, 19.062], [1.045, 1.72, 23.021], [6.114, 5.2, 20.892], [1.047, 8.721, 23.023], [2.488, 8.722, 24.553], [2.488, 1.723, 24.547], [8.885, 3.471, 24.128], [1.047, 5.22, 23.022], [1.944, 3.595, 19.759], [7.375, 7.489, 18.303], [2.551, 5.821, 15.234], [6.298, 8.725, 23.03], [4.96, 4.471, 16.55], [8.121, 7.524, 20.176], [6.82, 9.16, 16.179], [4.881, 10.474, 22.547], [4.566, 6.679, 20.509], [10.311, 5.673, 18.671], [8.884, 10.473, 24.13], [7.741, 5.222, 24.558], [6.774, 0.637, 16.452], [10.182, 1.722, 24.5], [4.931, 5.222, 24.506], [2.159, 6.971, 22.74], [6.294, 1.724, 23.031], [5.701, 10.243, 18.363], [0.157, 3.643, 18.715], [3.633, 6.97, 24.132], [3.63, 3.471, 24.13], [10.35, 0.183, 20.389], [10.128, 6.97, 22.54], [4.931, 8.72, 24.503], [2.629, 9.219, 17.463], [2.488, 5.221, 24.552], [10.028, 7.633, 19.106], [6.162, 1.736, 20.919], [8.887, 6.971, 24.131], [7.741, 8.727, 24.557], [0.928, 1.92, 20.799], [5.094, 3.424, 20.477], [3.295, 8.036, 19.989], [4.88, 6.971, 22.547], [10.183, 5.219, 24.497], [4.88, 3.471, 22.548], [2.16, 3.473, 22.735], [10.183, 8.716, 24.499], [7.722, 1.263, 14.835], [0.916, 9.027, 20.879], [6.268, 8.203, 20.718], [3.632, 2.386, 19.567], [5.642, 8.361, 17.665], [8.771, 1.486, 20.436], [7.409, 6.974, 22.747], [7.147, 0.432, 19.706], [3.483, 5.85, 16.882], [7.926, 1.032, 17.977], [8.54, 5.478, 19.834], [5.11, 1.63, 16.11], [3.525, 4.884, 20.433], [8.562, 9.513, 20.142], [0.49, 0.528, 13.323], [8.9, 7.856, 12.499], [6.89, 5.174, 17.968], [9.408, 8.54, 16.539], [5.881, 1.54, 11.798], [5.957, 3.308, 18.652], [6.822, 6.193, 13.693], [2.69, 4.116, 17.837], [9.343, 3.496, 20.579], [0.701, 10.32, 18.524], [4.72, 2.492, 13.606], [3.139, 8.348, 14.296], [5.051, 6.472, 18.533], [0.355, 4.514, 15.506], [9.011, 5.449, 17.206], [0.857, 10.38, 15.837]]}, "structure_after_r2SCAN": {"cell_angstrom": [10.5, 10.5, 30.0], "elements": "Si O Si Si Si O O O O Si O O Si O O O O O Si O O Si O O Si Si O Si O Si O O O O Si O O Si O Si O O O Si Si O Si Si Si O Si O O O Si O O O O O O O O Si O O O O O Si O O Hf O Hf O O O O O O Hf O O O Hf Hf O Hf O O Hf Hf Hf O O Hf O Hf O O Hf Hf Hf O Hf O O O Hf O O Hf Hf Hf O O O O O O Hf O O Hf O O O O O O O O O O Hf O O Hf Hf O O O O O Ba O Tb Ba O O Ba O Tb O Ba Ba O Ba O O", "tags": "00001001110001000001110011011001110110111000011011000011100110111100100022121212221221212222211121112112212222112212212112211122222111111211111111111111111111111", "positions_angstrom": [[8.664, 9.329, 6.436], [10.185, 8.838, 6.375], [7.684, 6.596, 6.289], [7.259, 2.282, 8.715], [8.727, 8.891, 11.242], [2.057, 10.131, 6.357], [5.978, 1.662, 7.921], [4.734, 7.109, 12.496], [4.51, 9.79, 10.256], [2.839, 2.367, 9.295], [9.453, 3.037, 5.442], [3.985, 9.291, 7.832], [4.941, 5.082, 6.462], [10.32, 2.8, 14.014], [10.035, 4.465, 7.691], [1.264, 8.725, 8.421], [8.048, 9.364, 7.956], [1.68, 3.224, 8.489], [7.469, 8.053, 8.756], [3.504, 0.163, 12.735], [2.719, 5.618, 11.507], [2.519, 0.332, 16.924], [6.226, 5.941, 5.946], [8.746, 0.332, 5.826], [5.296, 4.376, 9.377], [4.138, 6.412, 11.21], [8.416, 2.32, 7.6], [7.512, 1.15, 11.468], [4.148, 3.263, 9.468], [5.539, 1.998, 6.376], [4.389, 0.881, 6.105], [0.886, 7.35, 10.571], [10.016, 9.492, 10.443], [7.801, 1.343, 9.878], [3.386, 0.126, 7.147], [7.661, 3.686, 13.941], [0.548, 4.855, 10.174], [2.026, 5.938, 6.31], [7.793, 10.057, 11.779], [3.364, 0.081, 11.143], [6.782, 3.736, 9.262], [6.88, 1.986, 5.453], [7.811, 8.13, 5.688], [4.512, 8.522, 9.134], [0.859, 4.606, 8.606], [8.746, 1.882, 12.254], [8.75, 2.523, 13.79], [1.22, 8.806, 6.799], [1.158, 5.926, 11.226], [5.23, 5.293, 10.704], [9.922, 4.499, 6.062], [8.8, 5.603, 5.667], [1.813, 5.718, 7.911], [5.887, 7.891, 8.615], [10.215, 7.246, 13.449], [0.371, 5.929, 12.648], [2.744, 1.616, 10.755], [4.932, 5.23, 8.066], [3.539, 5.602, 5.844], [2.001, 9.691, 10.84], [3.256, 1.764, 16.925], [0.9, 5.006, 5.546], [3.734, 7.34, 9.903], [0.952, 8.834, 9.996], [7.9, 7.912, 10.272], [0.805, 8.331, 13.864], [4.967, 3.49, 6.152], [1.839, 7.519, 6.057], [9.414, 6.621, 14.68], [8.409, 1.913, 6.029], [7.998, 6.759, 7.904], [3.024, 1.074, 8.39], [7.455, 5.361, 22.855], [8.567, 3.611, 22.565], [4.984, 2.834, 17.358], [11.288, 10.609, 22.367], [1.928, 5.223, 20.651], [8.897, 1.862, 24.379], [5.392, 7.486, 16.137], [6.088, 1.859, 24.331], [11.287, 3.604, 22.363], [4.791, 10.608, 23.954], [2.728, 6.827, 17.911], [3.319, 10.608, 22.562], [8.568, 10.614, 22.565], [2.838, 8.615, 18.837], [2.203, 1.858, 22.844], [7.258, 5.34, 20.657], [2.205, 8.859, 22.847], [3.646, 8.86, 24.377], [3.646, 1.861, 24.37], [10.043, 3.609, 23.952], [2.205, 5.357, 22.845], [2.986, 3.682, 19.788], [8.372, 7.612, 18.334], [3.076, 5.989, 15.197], [7.456, 8.863, 22.853], [5.288, 4.284, 15.975], [9.268, 7.65, 20.147], [7.596, 9.107, 16.154], [6.039, 10.612, 22.371], [5.68, 6.747, 20.328], [11.574, 5.832, 18.663], [10.042, 10.611, 23.954], [8.899, 5.36, 24.381], [7.579, 0.565, 16.444], [11.34, 1.86, 24.323], [6.089, 5.36, 24.33], [3.317, 7.109, 22.563], [7.452, 1.862, 22.854], [6.68, 10.234, 18.372], [1.159, 3.749, 18.764], [4.791, 7.108, 23.955], [4.789, 3.609, 23.954], [11.428, 0.283, 20.245], [11.286, 7.108, 22.363], [6.089, 8.858, 24.327], [3.549, 9.547, 17.151], [3.646, 5.358, 24.376], [11.15, 7.763, 19.086], [7.316, 1.931, 20.71], [10.045, 7.109, 23.955], [8.899, 8.865, 24.38], [2.014, 2.0, 20.698], [6.167, 3.532, 20.238], [4.74, 8.224, 19.329], [6.038, 7.109, 22.37], [11.341, 5.357, 24.32], [6.038, 3.609, 22.372], [3.318, 3.61, 22.558], [11.341, 8.854, 24.323], [8.418, 1.233, 14.777], [2.221, 9.201, 20.684], [7.417, 8.427, 20.678], [4.656, 2.48, 19.462], [6.437, 8.34, 17.666], [9.842, 1.545, 20.235], [8.567, 7.112, 22.57], [8.178, 0.398, 19.635], [4.246, 5.878, 16.681], [8.875, 0.965, 17.873], [9.681, 5.608, 19.748], [5.872, 1.492, 16.162], [4.631, 5.037, 20.408], [9.708, 9.596, 20.096], [0.74, 0.513, 13.214], [9.083, 7.929, 12.481], [8.212, 5.362, 18.101], [10.213, 8.526, 16.504], [6.065, 1.604, 11.864], [6.829, 3.56, 18.339], [6.929, 6.153, 13.819], [3.581, 4.333, 17.96], [10.329, 3.564, 20.472], [1.667, 10.502, 18.365], [5.078, 2.443, 13.82], [3.468, 8.507, 14.365], [6.187, 6.345, 18.356], [0.887, 4.648, 15.151], [10.264, 5.703, 17.188], [1.583, 10.515, 15.661]]}, "notes_on_the_results": {"known_limit": "Where our DFT code holds a lanthanide's 4f shell in the core, it uses pslibrary's PAW files with an added f projector. That projector was set by agreement with VASP, so a repeat in VASP isn't wholly independent. "}, "run_times": ["melt and quench of 2 cells with the learned potential PET-MAD, 64 runs (161 atoms): 2,252 to 5,806 s each on 4 vCPUs (AMD EPYC, Intel Xeon).", "r²SCAN relaxation in our DFT code, 127 runs (161 atoms): 147 to 1,047 s each on 16 vCPUs (AMD EPYC, Intel Xeon).", "HSE06 single point in our DFT code, 4 runs (161 atoms): 501 to 868 s each on 16 vCPUs (AMD EPYC, Intel Xeon)."]}